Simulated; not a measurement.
{"formula": "WNi4Pd", "space_group": "F-43m", "property": "relaxed structure and formation energy", "method": {"name": "r²SCAN", "program": "dft", "known_error": "On magnetic metals in our tests, it missed measured formation enthalpies by 0.08 eV per atom and volumes by 2% on average. Its competing phases and elements may have used any of our builds. Put on one zero, their energies agreed within 0.13 meV per atom in nine of ten, but about one magnetic run in fifty ended in another state."}, "notes": ["A learned potential took the relaxation's first steps, and DFT finished it. No distortion of lower symmetry was looked for, except any that an order of spins or orbitals brings, so the crystal may be unstable against one.", "The values with spin–orbit coupling rest on a further run, with no atom moved and the spins started along c. All the others leave it out.", "The hull is built from a list of measured and predicted phases of these elements, in the same method. Most of those were relaxed by a learned potential and then loosely by DFT, which in a few left the potential's cell as it was.", "In our tests the cohesive energies of 22 transition metals missed by 0.4 eV per atom on average, and a compound carries its elements' errors in proportion.", "The states at the Fermi level are averaged over about 0.1 eV.", "The formation energy is relative to bcc W, ferromagnetic fcc Ni and fcc Pd (ferromagnetic in r²SCAN, unlike the real metal; the moments lower that metal by about 10 meV per Pd atom).", "Our list of phases has no other structure of this formula, so none was compared."], "caution": "Some of these results are doubtful; see the notes after them.", "values": {"formation_energy_eV_per_atom": -0.03, "energy_above_hull_meV_per_atom": 35, "cohesive_energy_eV_per_atom": 5.14, "band_gap_eV": 0.0, "states_at_fermi_level_per_eV_per_atom": 0.77, "unenhanced_sommerfeld_coefficient_mJ_per_K2_per_mol_of_atoms": 1.82, "density_g_per_cm3": 12.33, "volume_Å3_per_atom": 11.78, "magnetic_order": "ferromagnetic", "kind_of_order_is_decided_in_this_method": false, "net_moment_μB_per_formula_unit": 0.81, "formation_energy_with_spin_orbit_eV_per_atom": -0.023, "band_gap_with_spin_orbit_eV": 0.0, "dimensions_of_bonding": 3, "is_polar": false, "nearest_neighbours_Å": {"Ni–Ni": 2.32, "Ni–Pd": 2.72, "W–Ni": 2.72}, "neighbours": {"W": "12 Ni at 2.72 Å and 4 Pd at 2.84 Å", "Ni": "6 Ni at 2.32 Å, 3 W at 2.72 Å and 3 Pd at 2.72 Å [icosahedron]", "Pd": "12 Ni at 2.72 Å and 4 W at 2.84 Å"}, "lowest_mixture_of_other_formulas": [{"formula": "WNi4", "space_group": "I4/m", "share_of_atoms": 0.729, "formation_energy_eV_per_atom": -0.061, "structure_is_from": "the Materials Project"}, {"formula": "WPd8", "space_group": "I4/mmm", "share_of_atoms": 0.188, "formation_energy_eV_per_atom": -0.107, "structure_is_from": "Alexandria"}, {"formula": "Ni", "share_of_atoms": 0.083}], "energy_above_that_mixture_meV_per_atom": 35}, "structure": {"cell": {"a": 6.563}, "sites": [["W", "4a", 0, 0, 0], ["Ni", "16e", 0.6251, 0.6251, 0.6251], ["Pd", "4c", 0.25, 0.25, 0.25]], "relaxed_in": "r²SCAN", "before_relaxation": {"source": "a calculated one from the Alexandria database", "space_group": "F-43m", "cell": {"a": 6.635}, "sites": [["W", "4a", 0, 0, 0], ["Ni", "16e", 0.6252, 0.6252, 0.6252], ["Pd", "4c", 0.25, 0.25, 0.25]]}}, "notes_on_the_results": {"notes": ["The magnetic order is undecided, since the lowest states are too close to rank with confidence. DFT often gives a metal weak moments that the real one lacks, so this one's may not be real.", "Its states at the Fermi level have no value with spin–orbit coupling, since the ground state and the further runs with it and without it don't all have the same net moment, which may or may not be the coupling's doing."]}, "run_times": {"relaxation_and_ground_state": ["The learned potential PET-OMat, first guess at the structure, which DFT may not use (6 atoms): 13 s on 4 vCPUs (AMD EPYC).", "r²SCAN single point, 12 runs: from 6 s (6 atoms, 432 k-points, light settings) to 40 s (12 atoms, 216 k-points, spin-polarised, light settings) on 4 vCPUs (AMD EPYC), summing to 3.7 min.", "r²SCAN relaxation, 2 runs (6 atoms): 11 s (11×11×11 k-mesh, 4 steps) and 16 s (8×8×8 k-mesh, spin-polarised, 5 steps) on 4 vCPUs (AMD EPYC).", "r²SCAN single point with band energies (6 atoms, 11×11×11 k-mesh, bands at 108 k-points, spin-polarised): 26 s on 4 vCPUs (AMD EPYC).", "r²SCAN single point with density of states (6 atoms, 7×7×7 k-mesh, 14×14×14 k-mesh for the density of states, spin-polarised): 22 s on 4 vCPUs (AMD EPYC).", "r²SCAN+SOC single point with density of states (6 atoms, 7×7×7 k-mesh, 14×14×14 k-mesh for the density of states): 32 s on 16 vCPUs (AMD EPYC).", "Together these used 29 vCPU-minutes."]}}